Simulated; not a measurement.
{"defect": "Cu in place of In", "passivant": "H", "place": "3.2 Å into the amorphous In₂O₃ from interface 1, amorphous In₂O₃ under amorphous HfO₂", "stack": "amorphous HfO₂ on amorphous In₂O₃", "series": ["H beside an impurity on one In site of amorphous In₂O₃ (at In12) in a stack of amorphous HfO₂ on amorphous In₂O₃, by the impurity"], "model": "The clean cell has 250 atoms and is 11.0 × 11.0 Å in the plane. It repeats 14 Å of amorphous In₂O₃ and 12 Å of amorphous HfO₂, with no vacuum. The periodic stack has 14 Å of amorphous In₂O₃ and 12 Å of amorphous HfO₂, with two abrupt interfaces and no hydrogen. Both glasses were melted and quenched together, with walls to keep their cations from mixing, on the learned potential NEP89, and then annealed on the learned potential PET-MAD, while a restraint kept the layers from polarising along the normal. This one was chosen from 8 that r²SCAN relaxed, by their energies, gaps, built-in fields and odd coordinations. r²SCAN aged it by keeping whichever of 420 local disturbances lowered it without ordering the glass further, and relaxed its atoms and its period at a fixed area. It is one model of many possible local structures.", "method": "Plane-wave PAW DFT in our DFT code, with waves that fade out about a cutoff of 510 eV and end at 561, the one k-point (¼, ¼, ¼) and 0.01 eV of Gaussian smearing. The meta-GGA r²SCAN and the screened hybrid HSE06 each relaxed all the atoms, at a fixed lattice. The learned potential PET-MAD, which knows no charge, relaxed 50 starts of the bare defect and 82 with the passivant, and proposed their forms. Rough neutral single points, and then the relaxed states' orbitals, suggested which charges could be stable with the Fermi level between about -0.3 and 2.3 eV on HSE06's scale below. No charge past ±4 was tried, nor past ±2 in a cell that differs from the clean one only by an O atom or an added H. This case is an exception, as its search went on to +5. r²SCAN relaxed the likeliest forms, and any that were built by rule, with the charge +4, +3, +2, +1, 0, −1 or −2 when bare and +5, +4, +3, +2, +1, 0 or −1 with the passivant. In each charge that the bare defect or the passivated one held, it also relaxed any new form among the lowest two that another learned potential found from those forms and 32 or more distortions. For the bare and the passivated defect that search had two rounds, whose starts and forms are counted together, repeats included. The second had more and other distortions, and handed up to twice as many forms to r²SCAN. In the end, in the model of the images, one Gaussian and its dipole were replaced, unless that gave a lower energy, by three Gaussian charges of either sign, at the defect's centre and 4 Å above and below it, which add up to its own and are fitted to the far atoms' potential. The forms were then ranked again. HSE06 relaxed the lowest of them, and further starts. Each charge's lowest state was then solved again with a free spin and a search for lower electronic states. A charge counts only if it stays at the defect, and its periodic images are removed by this study's own solution of Komsa and Pasquarello's model for layered dielectrics. The single points are only of the charges that HSE06 holds. So small a cell can't show a shallow level. A layer's band edges are calculated apart, in the same functional on a k-mesh, and lined up by the potential at its inner atoms. They are the bulk material's, and lack a thin layer's confinement, though a monolayer's are those of the lone sheet. A crystal's have r²SCAN's shift from spin–orbit coupling, which nothing else has, and a glass's lie in the tails of its bands. No energy has vibrations or temperature.", "known_errors": "Against 10 measured activation energies of H₂'s reaction with dangling bonds and of the H's loss, with zero-point terms, HSE06 was 0.35 eV off on average (16% of their size). That missed our marks, but beat predicting no change between like cases. The others' mean misses were: HISS 0.36 eV (17%), r²SCAN 0.39 eV (18%). At the Si and Ge of a channel, its barriers counted from H₂ in the gas were on average 0.33 eV too low (21%), and its energies to free an H atom 0.48 eV too high (18%). Some of the measured barriers count from H₂ dissolved in the oxide, which could move that first error by 0.1 eV (6%) either way. Those are all in Si, SiGe, SiC or SiO₂, and no other material's, passivant's or step's energy was checked. r²SCAN's anharmonic X–H stretches were on average 2.6% from 12 measured ones, some of them on free surfaces. That failed our check, as it did no better between like cases than predicting no change. Against 10 measured levels of dangling bonds at Si and SiC under SiO₂, HSE06 was 0.58 eV off on average (28% of the gap). That failed our check, as it did no better between like cases than predicting no change. On Si its +1/0 levels were on average 0.31 eV too low (28%), and its 0/−1 levels 0.13 eV too high (12%). On SiC those of a C adatom over a second-layer C, which may not be the measured centre, were 2.01 eV too high (62%). Against 46 measured levels of main-group defects in bulk crystals, placed in the middle of such stacks' channels, HSE06 gave a value for 43, and was 0.13 eV off on average (7% of the gap). That missed our marks, but beat predicting no change between like cases. Against 24 measured levels of transition metals placed likewise, HSE06 was 0.18 eV off on average (13% of the gap). That passed our check. Against 9 measured levels in insulators, which are less surely assigned, HSE06 gave a value for 7, and was 0.54 eV off on average (8% of the insulator's calculated gap), mostly too low. That missed our marks, but beat predicting no change between like cases. Against 36 measured valence offsets at insulators, HSE06 was 0.73 eV off on average (36% of their size), mostly too low. That missed our marks, but beat predicting no change between like cases. HSE06's isotropic hyperfine couplings were a median of 22% from 9 measured ones. That missed our marks, but beat predicting no change between like cases. A 4×4 k-mesh moved r²SCAN's formation energies of seven defects by up to 0.03 eV (about 1%) in a stack on Si that is 12 Å wide, and a Si vacancy's by 0.18 eV (about 5%) in one of 11 Å. The search for forms had one round unless the method says two, and it can miss a lower one, above all in a glass. After one round, a harder search put some charge over 0.1 eV lower in r²SCAN in 18 of 70 random defects, by 0.55 eV on average (19% of those formation energies) and up to 1.3. After two, a third round did so in 8 of 50 others, by 0.47 eV on average (23% of those formation energies) and up to 1.0. A state with fewer than two unpaired electrons had our DFT code's light search for lower electronic states, and its standard one lowered none of 180 such states. In 139 defects, VASP's r²SCAN levels on the same structures differed by 0.02 eV on average (0.8% of the first layer's HSE06 gap). In 73 cases drawn at random, a wider search from another seed found a passivated form over 0.1 eV lower in r²SCAN for 21, by up to 3.44 eV (74% of its binding energy). In 69 cases, VASP's r²SCAN binding energy on the same structures differed by 0.03 eV on average (0.5%).", "notes": ["No binding energy is given at the valence edge in HSE06 and HISS. There the bare cell alone has put two holes into a further bond between the stack's own O atoms, as the oxides of Hf and In can by themselves, so that gain would pass for the passivant's doing. The two cells' effects on the gap may differ for the same reason.", "The lone interstitial: In HSE06's charge +1 it brings the new bonds In13–O174 and O226–H251.", "Bare: In HSE06 these atoms have left their sites in the clean stack, by up to 2.2 Å: in charge +4, O111; in charge +3, +2 and +1, In5 and O111; in charge 0 and −1, O220. The energies and levels of such a charge include that rearrangement.", "Bare: In charge +3 the atoms ended in different forms in HSE06 and r²SCAN, so part of their difference is one of structure.", "Bare: In HSE06's charge +4, +3, +2 and +1 the stack's own anions have bonded to each other (O61–O107, O61–O111 and O111–O220), which takes two holes. A level that makes such a bond may be the stack's own, and the search reaches it beside only some defects.", "Bare: A level within about 1 eV of an edge of amorphous In₂O₃ may be that of a carrier which the glass traps by itself, beside the defect.", "With the passivant: In HSE06 these atoms have left their sites in the clean stack, by up to 2.2 Å: in charge +4, +3 and +2, O111. The energies and levels of such a charge include that rearrangement.", "With the passivant: In charge +2 and +1 the atoms ended in different forms in HSE06 and r²SCAN, so part of their difference is one of structure.", "With the passivant: In HSE06's charge +3 and +2 the stack has rebonded well beyond the defect, and an atom over 5 Å away has moved by over 1 Å. Its energy and levels include that rearrangement.", "With the passivant: In HSE06's charge +4 and +3 the stack's own anions have bonded to each other (O111–O220), which takes two holes. A level that makes such a bond may be the stack's own, and the search reaches it beside only some defects.", "With the passivant: A level within about 1 eV of an edge of amorphous In₂O₃ may be that of a carrier which the glass traps by itself, beside the defect.", "With the passivant: In charge +3 it lies 2.2 Å into the amorphous In₂O₃ from interface 1, amorphous In₂O₃ under amorphous HfO₂.", "With the passivant: In charge +2 it lies 2.1 Å into the amorphous In₂O₃ from interface 1, amorphous In₂O₃ under amorphous HfO₂.", "With the passivant: In charge +1 it lies 0.7 Å into the amorphous In₂O₃ from interface 1, amorphous In₂O₃ under amorphous HfO₂.", "With the passivant: In charge 0 it lies 0.7 Å into the amorphous In₂O₃ from interface 1, amorphous In₂O₃ under amorphous HfO₂."], "conventions": "Edges, levels and orbitals count from each functional's own valence edge of amorphous In₂O₃, where that layer comes nearest to the bare defect, though a lone interstitial inside that layer counts from the edge at its own place. A built-in field makes that edge vary with depth, which moves any energy that changes the charge. A binding energy is what it takes to remove the passivant, and a reaction energy is negative where passivation gives energy off. An energy at an edge or at mid-gap has the Fermi level there in amorphous In₂O₃, and each defect in its lowest held charge. Atoms keep their numbers in the clean stack, added ones follow those, and z runs across the layers. Each near atom is at its periodic image nearest the defect, so a bond may cross the cell's edge. An IAO charge is an atom's charge in our DFT code's intrinsic atomic orbitals.", "band_edges_eV": {"HSE06": {"amorphous In₂O₃": {"valence": 0.0, "conduction": 2.04}, "amorphous HfO₂": {"valence": -0.25, "conduction": 5.31}}, "HISS": {"amorphous In₂O₃": {"valence": 0.0, "conduction": 2.96}, "amorphous HfO₂": {"valence": -0.27, "conduction": 6.09}}, "TASK": {"amorphous In₂O₃": {"valence": 0.0, "conduction": 2.02}, "amorphous HfO₂": {"valence": -0.25, "conduction": 5.07}}, "r²SCAN": {"amorphous In₂O₃": {"valence": 0.0, "conduction": 1.12}, "amorphous HfO₂": {"valence": -0.24, "conduction": 4.21}}}, "binding_energy_eV": {"against a free H atom": {"with both in charge +4": {"HSE06": 5.45, "HISS": 5.65, "r²SCAN": 5.6}, "with both in charge +3": {"HSE06": 4.91, "HISS": 5.07, "r²SCAN": 5.36}, "with both in charge +2": {"r²SCAN": 3.79}, "with both in charge +1": {"HSE06": 4.61, "HISS": 4.5, "r²SCAN": 5.24}, "with both in charge 0": {"HSE06": 4.83, "HISS": 5.44, "r²SCAN": 4.12}, "at the valence edge": {"r²SCAN": 4.76}, "at mid-gap": {"HSE06": 4.62, "HISS": 4.82, "r²SCAN": 4.51}, "at the conduction edge": {"HISS": 4.03, "r²SCAN": 4.12}}, "against interstitial H, as found at one place 4.9 Å into the amorphous In₂O₃": {"at the valence edge, where HSE06 gives that the charge +1": {"r²SCAN": -0.34}, "at mid-gap, where HSE06 gives that the charge +1": {"HSE06": -0.23, "r²SCAN": -0.02}, "at the conduction edge, where HSE06 gives that the charge +1": {"HSE06": 0.4, "r²SCAN": 0.15}}}, "reaction_energy_at_mid-gap_eV": {"exchanging atoms with H₂ molecules": {"HSE06": -2.36, "HISS": -2.56, "r²SCAN": -2.18}}, "effect on the gap of amorphous In₂O₃": {"bare, it has a deep level in the gap; with the passivant, it has a deep level in the gap, though the search didn't reach charge +5, which may be lower": ["HSE06", "HISS", "TASK", "r²SCAN"]}, "lowest_held_charges_as_the_Fermi_level_rises_through_that_gap": {"bare": {"HSE06": ["+4", "+3", "+2", "+1", "−1"], "HISS": ["+4", "+3", "+2", "+1", "−1"], "TASK": ["+2", "0", "−1"], "r²SCAN": ["+2", "0"]}, "passivated": {"HSE06": ["+4", "+3", "+1", "0"], "HISS": ["+4", "+3", "0"], "TASK": ["+3", "+1", "0"], "r²SCAN": ["+3", "+1", "0"]}}, "charge_transition_levels_eV": {"bare": {"+4/+3": {"HSE06": 0.1, "HISS": 0.53, "TASK": -0.96, "r²SCAN": -0.31}, "+3/+2": {"HSE06": 0.73, "HISS": 1.23, "TASK": -0.14, "r²SCAN": -0.6}, "+2/+1": {"HSE06": 1.37, "HISS": 1.52, "TASK": 1.37, "r²SCAN": 1.12}, "+2/0": {"HSE06": 1.41, "HISS": 1.97, "TASK": 0.39, "r²SCAN": 0.48}, "+1/0, which are never the lowest together in HSE06": {"HSE06": 1.45, "HISS": 2.41, "TASK": -0.58, "r²SCAN": -0.16}, "+1/−1": {"HSE06": 1.44, "HISS": 1.98, "TASK": 0.41, "r²SCAN": 0.55}, "0/−1, which are never the lowest together in HSE06": {"HSE06": 1.44, "HISS": 1.55, "TASK": 1.4, "r²SCAN": 1.26}}, "passivated": {"+4/+3": {"HSE06": 0.65, "HISS": 1.11, "TASK": -0.07, "r²SCAN": -0.07}, "+3/+2, which are never the lowest together in HSE06": {"HSE06": 1.41, "HISS": 1.63, "TASK": 1.19, "r²SCAN": 0.97}, "+3/+1": {"HSE06": 1.2, "HISS": 1.66, "TASK": 0.33, "r²SCAN": 0.32}, "+2/+1, which are never the lowest together in HSE06": {"r²SCAN": -0.32}, "+1/0": {"HSE06": 1.23, "HISS": 1.46, "TASK": 1.03, "r²SCAN": 0.95}}}, "agreement_of_the_functionals": {"spread_of_the_binding_energy_at_mid-gap": "0.31 eV, or 7% of HSE06's binding energy", "all_give_the_reaction_with_the_elements_one_sign": true}, "bare_at_mid-gap_in_HSE06": [{"charge": "+2", "net_spin_moment_mu_B": 0, "atoms": [{"atom": "Cu251", "bonds_angstrom": {"O130": 1.807, "O61": 1.818, "O111": 1.836, "O87": 1.865}, "bond_angles_degrees": [85.2, 86.8, 90.3, 96.8, 172.0, 172.4], "iao_charge": 1.41}, {"atom": "In5", "bonds_angstrom": {"O173": 2.064, "O202": 2.102, "O107": 2.162, "O61": 2.191, "O128": 2.194}, "iao_charge": 1.2, "iao_charge_in_the_clean_stack": 1.2}, {"atom": "O239", "bonds_angstrom": {"In11": 2.016, "In8": 2.034, "In44": 2.092}, "bond_angles_degrees": [97.9, 127.2, 130.1], "iao_charge": -0.83, "iao_charge_in_the_clean_stack": -0.82}, {"atom": "In7", "bonds_angstrom": {"O115": 2.132, "O88": 2.165, "O84": 2.175, "O85": 2.179, "O121": 2.218}, "iao_charge": 1.26, "iao_charge_in_the_clean_stack": 1.23}, {"atom": "O61", "bonds_angstrom": {"Cu251": 1.818, "In51": 2.19, "In5": 2.191}, "bond_angles_degrees": [95.9, 102.5, 124.3], "iao_charge": -0.85, "iao_charge_in_the_clean_stack": -0.83}, {"atom": "In8", "bonds_angstrom": {"O57": 2.004, "O239": 2.034, "O79": 2.138, "O115": 2.164, "O112": 2.388}, "iao_charge": 1.23, "iao_charge_in_the_clean_stack": 1.21}, {"atom": "O96", "bonds_angstrom": {"In44": 2.075, "In23": 2.112, "In15": 2.126}, "bond_angles_degrees": [102.8, 124.0, 127.0], "iao_charge": -0.84, "iao_charge_in_the_clean_stack": -0.81}, {"atom": "In13", "bonds_angstrom": {"O60": 2.034, "O185": 2.036, "O56": 2.125, "O84": 2.152, "O174": 2.239}, "iao_charge": 1.19, "iao_charge_in_the_clean_stack": 1.19}], "new_bonds_angstrom": {"In5–O107": 2.16, "In13–O174": 2.24, "In16–O184": 2.38, "In51–O61": 2.19, "O61–Cu251": 1.82, "O87–Cu251": 1.87, "O111–O220": 1.4, "O111–Cu251": 1.84, "O130–Cu251": 1.81, "Hf138–O227": 2.5}, "broken_bonds_angstrom": {"In5–O239": 4.17, "In7–O61": 2.89, "In8–O96": 3.14, "In13–O90": 2.91, "In15–O111": 4.36, "In18–O91": 2.67, "In23–O111": 4.32, "In24–O61": 3.75, "In42–O81": 2.78, "In51–O111": 3.3, "O129–Hf131": 3.16, "Hf166–O197": 3.02, "Hf169–O183": 3.27}, "largest_move_of_a_host_atom_angstrom": {"within 5 Å": 2.14, "beyond": 0.62}, "localised_orbitals": [{"eV": -0.05, "spin": "both", "filling": 1.0, "share_on_the_near_atoms": 0.89, "largest_shares": {"O111": 0.39, "O220": 0.38}}, {"eV": 2.5, "spin": "both", "filling": 0.0, "share_on_the_near_atoms": 0.93, "largest_shares": {"Cu251": 0.42, "O111": 0.15, "O61": 0.1, "O130": 0.1}}], "included_correction_for_periodic_images_eV": 0.28}], "passivated_in_HSE06": [{"charge": "+4", "net_spin_moment_mu_B": 1, "atoms": [{"atom": "Cu251", "bonds_angstrom": {"O61": 1.809, "O87": 1.811, "O130": 1.829, "O111": 1.85}, "bond_angles_degrees": [86.7, 87.6, 91.9, 93.8, 175.9, 178.3], "iao_charge": 1.43}, {"atom": "H252", "bonds_angstrom": {"O107": 0.975}, "iao_charge": 0.37}, {"atom": "O220", "bonds_angstrom": {"O111": 1.275, "In3": 2.243}, "bond_angles_degrees": [106.3], "iao_charge": -0.14, "iao_charge_in_the_clean_stack": -0.84}, {"atom": "O111", "bonds_angstrom": {"O220": 1.275, "Cu251": 1.85}, "bond_angles_degrees": [117.7], "iao_charge": -0.19, "iao_charge_in_the_clean_stack": -0.82}, {"atom": "In2", "bonds_angstrom": {"O223": 2.099, "O54": 2.115, "O67": 2.177, "O122": 2.256, "O216": 2.259, "O73": 2.275}, "iao_charge": 1.27, "iao_charge_in_the_clean_stack": 1.25}, {"atom": "O79", "bonds_angstrom": {"In4": 2.064, "In48": 2.081, "In8": 2.101}, "bond_angles_degrees": [100.9, 106.9, 131.8], "iao_charge": -0.83, "iao_charge_in_the_clean_stack": -0.79}, {"atom": "In5", "bonds_angstrom": {"O202": 2.052, "O173": 2.065, "O128": 2.09, "O107": 2.12, "O61": 2.323}, "iao_charge": 1.23, "iao_charge_in_the_clean_stack": 1.2}, {"atom": "O239", "bonds_angstrom": {"In11": 2.034, "In44": 2.05, "In8": 2.111}, "bond_angles_degrees": [98.2, 123.0, 138.7], "iao_charge": -0.83, "iao_charge_in_the_clean_stack": -0.82}], "new_bonds_angstrom": {"In2–O216": 2.26, "In5–O107": 2.12, "In7–O202": 2.23, "In8–O64": 2.21, "In16–O184": 2.22, "In17–O57": 2.35, "In23–O78": 2.33, "In24–O60": 2.38, "In38–O225": 2.38, "In46–O88": 2.28, "In48–O122": 2.29, "In49–O127": 2.27, "In51–O61": 2.18, "O61–Cu251": 1.81, "O87–Cu251": 1.81, "O107–H252": 0.97, "O111–O220": 1.27, "O111–Cu251": 1.85, "O130–Cu251": 1.83, "Hf138–O227": 2.36, "Hf168–O244": 2.51}, "broken_bonds_angstrom": {"In2–O79": 3.27, "In5–O239": 4.11, "In7–O61": 2.9, "In7–O88": 3.44, "In8–O96": 3.6, "In15–O111": 4.39, "In19–O209": 2.75, "In21–O220": 2.52, "In23–O111": 4.48, "In23–O127": 2.91, "In24–O61": 3.78, "In39–O109": 2.92, "In42–O81": 2.8, "In46–O225": 3.61, "In51–O111": 3.41, "O107–Hf139": 3.36, "O113–Hf142": 3.02, "O129–Hf131": 3.13, "Hf138–O184": 3.13, "Hf166–O197": 3.26, "Hf169–O183": 3.36}, "largest_move_of_a_host_atom_angstrom": {"within 5 Å": 2.2, "beyond": 0.78}, "hirshfeld_spins": {"O220": 0.49, "O111": 0.47}, "hyperfine_couplings_MHz": [{"atom": "O220", "isotope": "O-17", "isotropic": -53.3, "principal_values": [-228.6, 28.0, 40.8]}, {"atom": "O111", "isotope": "O-17", "isotropic": -47.6, "principal_values": [-215.3, 26.1, 46.3]}, {"atom": "Cu251", "isotope": "Cu-63", "isotropic": -32.5, "principal_values": [-71.0, -37.6, 11.1]}, {"atom": "In3", "isotope": "In-115", "isotropic": -37.9, "principal_values": [-42.6, -41.0, -30.1]}], "localised_orbitals": [{"eV": 1.43, "spin": "down", "filling": 0.0, "share_on_the_near_atoms": 0.92, "largest_shares": {"O111": 0.32, "O220": 0.31, "Cu251": 0.15}}, {"eV": 1.76, "spin": "up", "filling": 0.0, "share_on_the_near_atoms": 0.9, "largest_shares": {"Cu251": 0.44, "O61": 0.12, "O87": 0.12, "O130": 0.1}}, {"eV": 1.87, "spin": "down", "filling": 0.0, "share_on_the_near_atoms": 0.92, "largest_shares": {"Cu251": 0.29, "O111": 0.22, "O220": 0.18, "O61": 0.08}}], "included_correction_for_periodic_images_eV": 1.04}, {"charge": "+3", "net_spin_moment_mu_B": 0, "atoms": [{"atom": "Cu251", "bonds_angstrom": {"O111": 1.803, "O130": 1.827, "O61": 1.83, "O87": 1.865}, "bond_angles_degrees": [86.8, 87.9, 90.4, 94.2, 173.1, 173.8], "iao_charge": 1.41}, {"atom": "H252", "bonds_angstrom": {"O107": 0.974}, "iao_charge": 0.37}, {"atom": "In2", "bonds_angstrom": {"O223": 2.1, "O54": 2.114, "O67": 2.173, "O122": 2.258, "O73": 2.269, "O216": 2.281}, "iao_charge": 1.27, "iao_charge_in_the_clean_stack": 1.25}, {"atom": "O79", "bonds_angstrom": {"In4": 2.066, "In48": 2.078, "In8": 2.106}, "bond_angles_degrees": [100.4, 107.4, 130.9], "iao_charge": -0.83, "iao_charge_in_the_clean_stack": -0.79}, {"atom": "In5", "bonds_angstrom": {"O173": 2.076, "O202": 2.078, "O128": 2.109, "O107": 2.115, "O61": 2.234}, "iao_charge": 1.23, "iao_charge_in_the_clean_stack": 1.2}, {"atom": "O239", "bonds_angstrom": {"In11": 2.029, "In44": 2.06, "In8": 2.108}, "bond_angles_degrees": [97.6, 122.1, 140.1], "iao_charge": -0.83, "iao_charge_in_the_clean_stack": -0.82}, {"atom": "In7", "bonds_angstrom": {"O115": 2.095, "O85": 2.135, "O84": 2.164, "O121": 2.179, "O202": 2.215}, "iao_charge": 1.27, "iao_charge_in_the_clean_stack": 1.23}, {"atom": "O61", "bonds_angstrom": {"Cu251": 1.83, "In51": 2.147, "In5": 2.234}, "bond_angles_degrees": [101.4, 105.1, 124.7], "iao_charge": -0.85, "iao_charge_in_the_clean_stack": -0.83}], "new_bonds_angstrom": {"In2–O216": 2.28, "In5–O107": 2.12, "In7–O202": 2.21, "In8–O64": 2.22, "In16–O184": 2.24, "In17–O57": 2.38, "In23–O78": 2.35, "In24–O60": 2.36, "In38–O225": 2.38, "In46–O88": 2.31, "In48–O122": 2.32, "In49–O127": 2.28, "In51–O61": 2.15, "O61–Cu251": 1.83, "O87–Cu251": 1.87, "O107–H252": 0.97, "O111–O220": 1.4, "O111–Cu251": 1.8, "O130–Cu251": 1.83, "Hf138–O227": 2.37, "Hf168–O244": 2.52}, "broken_bonds_angstrom": {"In2–O79": 3.23, "In5–O239": 4.15, "In7–O61": 2.96, "In7–O88": 3.42, "In8–O96": 3.52, "In15–O111": 4.3, "In19–O209": 2.73, "In23–O111": 4.32, "In23–O127": 2.87, "In24–O61": 3.81, "In39–O109": 2.85, "In42–O81": 2.8, "In46–O225": 3.61, "In51–O111": 3.36, "O107–Hf139": 3.34, "O113–Hf142": 2.88, "O129–Hf131": 3.11, "Hf138–O184": 3.1, "Hf166–O197": 3.22, "Hf169–O183": 3.33}, "largest_move_of_a_host_atom_angstrom": {"within 5 Å": 2.1, "beyond": 1.23}, "localised_orbitals": [{"eV": -0.11, "spin": "both", "filling": 1.0, "share_on_the_near_atoms": 0.92, "largest_shares": {"O111": 0.43, "O220": 0.37}}, {"eV": 2.51, "spin": "both", "filling": 0.0, "share_on_the_near_atoms": 0.87, "largest_shares": {"Cu251": 0.4, "O111": 0.15, "O130": 0.09, "O61": 0.09}}], "included_correction_for_periodic_images_eV": 0.58, "near_atoms_angstrom": {"H252": [-0.61, 1.31, -0.35], "O107": [0.23, 1.3, -0.85], "O197": [0.45, -0.44, 1.63], "Hf139": [-1.44, -0.49, 1.42], "O237": [-2.31, 0.75, 0.02], "Cu251": [0.45, -0.59, -2.61], "O130": [0.12, -2.19, -1.81], "O111": [-1.27, -0.31, -3.07], "O87": [2.26, -0.95, -2.35], "O224": [-1.78, 1.24, 2.72], "In5": [-0.13, 2.59, -2.48], "Hf141": [1.48, -1.72, 2.82], "O61": [0.88, 0.92, -3.56], "O243": [-2.31, -1.39, 2.99], "In31": [-3.32, 2.02, 1.4], "Hf145": [-0.68, 3.14, 2.8], "O183": [1.63, -0.07, 3.97], "O202": [1.62, 3.54, -1.88], "O84": [3.6, 1.79, -1.65], "O173": [-1.89, 3.57, -1.98], "In44": [0.51, -3.59, -3.5], "Hf149": [-3.33, 0.05, 4.01], "O128": [-0.79, 2.9, -4.46], "In7": [3.08, 2.91, -3.43], "In51": [0.28, 1.3, -5.59], "O121": [1.91, 2.85, -5.27], "O115": [3.97, 4.69, -2.79], "O239": [1.51, -5.13, -4.43], "In8": [3.47, -4.5, -4.0], "In11": [0.53, 4.43, -5.48], "O85": [4.57, 2.59, -4.92], "In4": [-5.21, 4.17, -5.89], "O73": [0.67, -3.36, -8.23], "O79": [4.36, -5.36, -5.71], "O67": [3.51, -2.82, -7.77], "O223": [1.03, 5.13, -7.38], "In48": [5.09, -3.65, -6.64], "In2": [2.51, -4.68, -8.27], "O54": [2.62, 4.56, -9.43], "O122": [4.74, -4.94, -8.54], "O216": [2.63, -3.73, -10.34]}}, {"charge": "+2", "net_spin_moment_mu_B": 1, "atoms": [{"atom": "Cu251", "bonds_angstrom": {"O111": 1.875, "O130": 1.954, "O87": 1.966, "O61": 1.992}, "bond_angles_degrees": [84.2, 88.1, 90.8, 96.0, 168.5, 174.1], "iao_charge": 1.3}, {"atom": "H252", "bonds_angstrom": {"O107": 0.975}, "iao_charge": 0.37}, {"atom": "In2", "bonds_angstrom": {"O223": 2.094, "O54": 2.113, "O67": 2.161, "O73": 2.269, "O122": 2.272, "O216": 2.291}, "iao_charge": 1.27, "iao_charge_in_the_clean_stack": 1.25}, {"atom": "O79", "bonds_angstrom": {"In4": 2.066, "In48": 2.072, "In8": 2.112}, "bond_angles_degrees": [100.4, 108.3, 129.3], "iao_charge": -0.83, "iao_charge_in_the_clean_stack": -0.79}, {"atom": "In5", "bonds_angstrom": {"O173": 2.078, "O202": 2.093, "O107": 2.12, "O128": 2.125, "O61": 2.205}, "iao_charge": 1.22, "iao_charge_in_the_clean_stack": 1.2}, {"atom": "O239", "bonds_angstrom": {"In11": 2.023, "In44": 2.063, "In8": 2.105}, "bond_angles_degrees": [98.0, 122.9, 139.1], "iao_charge": -0.83, "iao_charge_in_the_clean_stack": -0.82}, {"atom": "In7", "bonds_angstrom": {"O115": 2.15, "O85": 2.163, "O84": 2.178, "O121": 2.208, "O202": 2.229}, "iao_charge": 1.26, "iao_charge_in_the_clean_stack": 1.23}, {"atom": "O61", "bonds_angstrom": {"Cu251": 1.992, "In51": 2.146, "In5": 2.205}, "bond_angles_degrees": [96.4, 100.5, 117.8], "iao_charge": -0.89, "iao_charge_in_the_clean_stack": -0.83}], "new_bonds_angstrom": {"In2–O216": 2.29, "In5–O107": 2.12, "In7–O202": 2.23, "In8–O64": 2.24, "In16–O184": 2.26, "In17–O57": 2.41, "In23–O78": 2.38, "In24–O60": 2.37, "In38–O225": 2.37, "In46–O88": 2.31, "In48–O122": 2.34, "In49–O127": 2.28, "In51–O61": 2.15, "O61–Cu251": 1.99, "O87–Cu251": 1.97, "O107–H252": 0.97, "O111–O220": 1.45, "O111–Cu251": 1.87, "O130–Cu251": 1.95, "Hf138–O227": 2.37, "Hf168–O244": 2.51}, "broken_bonds_angstrom": {"In2–O79": 3.22, "In5–O239": 4.24, "In7–O61": 2.58, "In7–O88": 3.36, "In8–O96": 3.56, "In15–O111": 4.39, "In19–O209": 2.76, "In23–O111": 4.48, "In23–O127": 2.88, "In24–O61": 3.72, "In39–O109": 2.91, "In42–O81": 2.82, "In46–O225": 3.63, "In51–O111": 3.42, "O107–Hf139": 3.33, "O129–Hf131": 3.08, "Hf138–O184": 3.08, "Hf166–O197": 3.18, "Hf169–O183": 3.3}, "largest_move_of_a_host_atom_angstrom": {"within 5 Å": 2.25, "beyond": 1.29}, "hirshfeld_spins": {"Cu251": 0.7}, "hyperfine_couplings_MHz": [{"atom": "Cu251", "isotope": "Cu-63", "isotropic": -403.7, "principal_values": [-937.7, -183.1, -90.3]}, {"atom": "O111", "isotope": "O-17", "isotropic": -43.4, "principal_values": [-81.7, -24.9, -23.8]}, {"atom": "O130", "isotope": "O-17", "isotropic": -38.7, "principal_values": [-64.0, -26.1, -25.9]}, {"atom": "O87", "isotope": "O-17", "isotropic": -42.8, "principal_values": [-61.6, -33.5, -33.4]}], "localised_orbitals": [{"eV": 0.54, "spin": "up", "filling": 1.0, "share_on_the_near_atoms": 0.91, "largest_shares": {"O111": 0.43, "O220": 0.24, "Cu251": 0.1}}, {"eV": 0.74, "spin": "down", "filling": 1.0, "share_on_the_near_atoms": 0.95, "largest_shares": {"O111": 0.51, "O220": 0.33}}, {"eV": 0.79, "spin": "up", "filling": 1.0, "share_on_the_near_atoms": 0.92, "largest_shares": {"O111": 0.37, "O220": 0.23, "Cu251": 0.14, "O130": 0.07}}, {"eV": 4.59, "spin": "down", "filling": 0.0, "share_on_the_near_atoms": 0.37, "largest_shares": {"Cu251": 0.22, "In7": 0.04}}, {"eV": 4.83, "spin": "down", "filling": 0.0, "share_on_the_near_atoms": 0.42, "largest_shares": {"Cu251": 0.21, "O111": 0.03}}], "included_correction_for_periodic_images_eV": 0.23}, {"charge": "+1", "net_spin_moment_mu_B": 0, "atoms": [{"atom": "Cu251", "bonds_angstrom": {"O111": 1.803, "O107": 1.803, "O61": 1.835, "O130": 1.865, "O87": 2.36}, "iao_charge": 1.44}, {"atom": "H252", "bonds_angstrom": {"O197": 0.986}, "iao_charge": 0.37}, {"atom": "In20", "bonds_angstrom": {"O97": 2.02, "O233": 2.04, "O104": 2.065, "O70": 2.149}, "bond_angles_degrees": [95.8, 105.1, 105.8, 106.3, 117.0, 127.3], "iao_charge": 1.26, "iao_charge_in_the_clean_stack": 1.24}, {"atom": "O117", "bonds_angstrom": {"In45": 2.12, "In39": 2.129, "In23": 2.155}, "bond_angles_degrees": [94.5, 113.5, 129.5], "iao_charge": -0.82, "iao_charge_in_the_clean_stack": -0.82}, {"atom": "In21", "bonds_angstrom": {"O220": 2.05, "O225": 2.053, "O89": 2.098, "O104": 2.103, "O113": 2.355}, "iao_charge": 1.21, "iao_charge_in_the_clean_stack": 1.2}, {"atom": "O130", "bonds_angstrom": {"Cu251": 1.865, "Hf139": 2.175, "In44": 2.192, "In29": 2.293}, "bond_angles_degrees": [91.8, 93.3, 97.9, 103.1, 106.7, 155.2], "iao_charge": -0.81, "iao_charge_in_the_clean_stack": -0.84}, {"atom": "In23", "bonds_angstrom": {"O109": 2.104, "O127": 2.128, "O73": 2.132, "O117": 2.155, "O78": 2.303}, "iao_charge": 1.24, "iao_charge_in_the_clean_stack": 1.23}, {"atom": "O96", "bonds_angstrom": {"In44": 2.066, "In8": 2.177, "In15": 2.227}, "bond_angles_degrees": [95.8, 98.3, 108.6], "iao_charge": -0.82, "iao_charge_in_the_clean_stack": -0.81}], "new_bonds_angstrom": {"In16–O184": 2.31, "In23–O78": 2.3, "In44–O111": 2.24, "In51–O61": 2.3, "O61–Cu251": 1.83, "O87–Cu251": 2.36, "O107–Cu251": 1.8, "O111–Cu251": 1.8, "O130–Hf139": 2.17, "O130–Cu251": 1.86, "Hf138–O227": 2.39, "Hf139–O220": 2.14, "Hf139–O250": 2.47, "Hf168–O244": 2.52, "Hf169–O218": 2.82, "O197–H252": 0.99}, "broken_bonds_angstrom": {"In20–O117": 2.9, "In21–O130": 2.87, "In23–O96": 2.76, "In23–O111": 3.03, "In24–O61": 3.21, "In39–O109": 2.75, "In42–O81": 2.83, "In44–O239": 3.39, "In51–O83": 2.93, "O129–Hf131": 3.1, "Hf138–O184": 2.92, "Hf139–O224": 3.94, "Hf139–O243": 3.52, "Hf166–O197": 3.58, "Hf169–O183": 3.52}, "largest_move_of_a_host_atom_angstrom": {"within 5 Å": 1.41, "beyond": 0.49}, "localised_orbitals": [{"eV": 2.53, "spin": "both", "filling": 0.0, "share_on_the_near_atoms": 0.88, "largest_shares": {"Cu251": 0.43, "O111": 0.12, "O130": 0.12, "O61": 0.1}}], "included_correction_for_periodic_images_eV": 0.05}, {"charge": "0", "net_spin_moment_mu_B": 1, "atoms": [{"atom": "Cu251", "bonds_angstrom": {"O107": 1.888, "O111": 1.941, "O61": 1.957, "O130": 2.101, "O87": 2.238}, "iao_charge": 1.33}, {"atom": "H252", "bonds_angstrom": {"O197": 0.983}, "iao_charge": 0.37}, {"atom": "In21", "bonds_angstrom": {"O220": 2.056, "O225": 2.079, "O104": 2.101, "O89": 2.108, "O113": 2.371}, "iao_charge": 1.21, "iao_charge_in_the_clean_stack": 1.2}, {"atom": "O130", "bonds_angstrom": {"Cu251": 2.101, "In44": 2.135, "Hf139": 2.172, "In29": 2.239}, "bond_angles_degrees": [86.5, 90.7, 93.7, 96.9, 107.4, 158.9], "iao_charge": -0.87, "iao_charge_in_the_clean_stack": -0.84}, {"atom": "In24", "bonds_angstrom": {"O107": 2.036, "O202": 2.066, "O68": 2.135, "O84": 2.176, "O174": 2.184}, "iao_charge": 1.22, "iao_charge_in_the_clean_stack": 1.22}, {"atom": "O61", "bonds_angstrom": {"Cu251": 1.957, "In5": 2.16, "In7": 2.166, "In51": 2.29}, "bond_angles_degrees": [90.5, 96.5, 103.1, 107.7, 122.8, 131.9], "iao_charge": -0.9, "iao_charge_in_the_clean_stack": -0.83}, {"atom": "In39", "bonds_angstrom": {"O226": 2.054, "O117": 2.142, "O58": 2.161, "O125": 2.238, "O97": 2.286}, "iao_charge": 1.25, "iao_charge_in_the_clean_stack": 1.26}, {"atom": "O109", "bonds_angstrom": {"In32": 2.122, "In51": 2.13, "In23": 2.134}, "bond_angles_degrees": [92.7, 116.7, 128.4], "iao_charge": -0.81, "iao_charge_in_the_clean_stack": -0.81}], "new_bonds_angstrom": {"In44–O111": 2.22, "In51–O61": 2.29, "O61–Cu251": 1.96, "O87–Cu251": 2.24, "O107–Cu251": 1.89, "O111–Cu251": 1.94, "O130–Hf139": 2.17, "O130–Cu251": 2.1, "Hf138–O227": 2.63, "Hf139–O220": 2.14, "Hf139–O250": 2.55, "Hf169–O218": 2.78, "O197–H252": 0.98}, "broken_bonds_angstrom": {"In21–O130": 2.6, "In24–O61": 3.23, "In39–O109": 2.69, "In44–O239": 3.4, "In51–O83": 2.91, "O129–Hf131": 3.09, "Hf139–O224": 3.96, "Hf139–O243": 3.57, "Hf166–O197": 3.61, "Hf169–O183": 3.52}, "largest_move_of_a_host_atom_angstrom": {"within 5 Å": 1.43, "beyond": 0.46}, "hirshfeld_spins": {"Cu251": 0.72}, "hyperfine_couplings_MHz": [{"atom": "Cu251", "isotope": "Cu-63", "isotropic": -333.4, "principal_values": [-877.0, -115.9, -7.4]}, {"atom": "O61", "isotope": "O-17", "isotropic": -52.1, "principal_values": [-75.9, -40.3, -40.1]}, {"atom": "O107", "isotope": "O-17", "isotropic": -40.7, "principal_values": [-64.4, -29.0, -28.8]}, {"atom": "O130", "isotope": "O-17", "isotropic": -33.9, "principal_values": [-59.5, -21.2, -21.1]}], "localised_orbitals": [{"eV": 0.01, "spin": "down", "filling": 1.0, "share_on_the_near_atoms": 0.57, "largest_shares": {"O87": 0.23, "Cu251": 0.21, "O57": 0.07, "O92": 0.05}}, {"eV": 0.23, "spin": "up", "filling": 1.0, "share_on_the_near_atoms": 0.82, "largest_shares": {"Cu251": 0.22, "O61": 0.16, "O130": 0.14, "O111": 0.14}}, {"eV": 4.27, "spin": "down", "filling": 0.0, "share_on_the_near_atoms": 0.46, "largest_shares": {"Cu251": 0.31}}], "included_correction_for_periodic_images_eV": 0.0}], "hydrogen's_vibrations_in_r²SCAN": {"charge": "+3", "stretches_with_only_that_bond's_atoms_moving_per_cm": [{"bond": "O107–H252", "length_angstrom": 0.981, "with_H": {"harmonic": 3394, "anharmonic_fundamental": 3106}, "with_D": {"harmonic": 2471, "anharmonic_fundamental": 2319}}], "harmonic_modes_of_its_H_with_all_other_atoms_held_per_cm": [679, 1001, 3297], "their_zero_point_energy_eV": {"H": 0.309, "D": 0.218}}, "higher_forms_with_the_passivant": {"charge +3": {"r²SCAN": [{"eV_higher": 0.45, "net_spin_moment_mu_B": 0, "new_bonds_angstrom": {"In2–O216": 2.43, "In5–O107": 2.18, "In7–O202": 2.37, "In16–O184": 2.31, "In24–O60": 2.36, "In51–O61": 2.18, "O61–Cu251": 1.83, "O87–Cu251": 1.87, "O107–H252": 0.98, "O111–O220": 1.43, "O111–Cu251": 1.83, "O130–Cu251": 1.82, "Hf138–O227": 2.44}, "broken_bonds_angstrom": {"In2–O79": 2.8, "In5–O239": 4.06, "In7–O61": 2.95, "In8–O96": 3.09, "In15–O111": 4.36, "In23–O111": 4.37, "In24–O61": 4.02, "In42–O81": 2.79, "In51–O111": 3.35, "O107–Hf139": 3.39, "O129–Hf131": 3.04, "Hf138–O184": 2.9, "Hf166–O197": 3.39, "Hf169–O183": 3.46}}, {"eV_higher": 0.61, "net_spin_moment_mu_B": 0, "new_bonds_angstrom": {"In5–O107": 2.15, "In13–O174": 2.25, "In16–O184": 2.36, "In24–O197": 2.45, "In29–O91": 2.18, "In29–O116": 2.42, "In51–O61": 2.23, "O61–Cu251": 1.82, "O87–Cu251": 1.88, "O107–Cu251": 2.38, "O111–O220": 1.41, "O111–Cu251": 1.88, "O130–Cu251": 1.84, "O130–H252": 1.0, "Hf138–O227": 2.61}, "broken_bonds_angstrom": {"In5–O239": 3.97, "In7–O61": 2.8, "In8–O96": 2.75, "In13–O90": 2.91, "In15–O111": 4.31, "In18–O91": 3.01, "In23–O111": 4.23, "In24–O61": 3.72, "In29–O87": 2.67, "In29–O130": 3.14, "In51–O111": 3.2, "O129–Hf131": 3.15, "Hf166–O197": 3.01, "Hf169–O183": 3.32}}, {"eV_higher": 0.76, "net_spin_moment_mu_B": 0, "new_bonds_angstrom": {"In2–O216": 2.44, "In5–O107": 2.1, "In7–O202": 2.17, "In13–O174": 2.26, "In15–O61": 2.47, "In16–O184": 2.28, "In23–O78": 2.33, "In24–O197": 2.23, "In51–O61": 2.21, "O61–Cu251": 1.84, "O87–Cu251": 1.89, "O96–H252": 0.98, "O111–O220": 1.41, "O111–Cu251": 1.84, "O130–Cu251": 1.83, "Hf138–O227": 2.43}, "broken_bonds_angstrom": {"In2–O79": 2.77, "In5–O239": 4.57, "In7–O61": 2.91, "In8–O96": 3.4, "In13–O90": 2.92, "In15–O111": 4.22, "In18–O91": 2.58, "In23–O111": 4.29, "In24–O61": 3.98, "In24–O202": 3.5, "In42–O81": 2.78, "In51–O111": 3.34, "O129–Hf131": 3.12, "Hf138–O184": 2.89, "Hf166–O197": 3.3, "Hf169–O183": 3.5}}, {"eV_higher": 0.77, "net_spin_moment_mu_B": 2, "new_bonds_angstrom": {"In13–O174": 2.38, "O61–Cu251": 1.87, "O87–Cu251": 2.02, "O107–O197": 1.5, "O111–Cu251": 1.88, "O130–Cu251": 1.91, "O220–Cu251": 2.29, "O220–H252": 0.98}, "broken_bonds_angstrom": {"In5–O239": 2.59, "In7–O61": 3.47, "O113–Hf142": 3.1, "O129–Hf131": 3.25, "Hf169–O183": 3.33}}, {"eV_higher": 0.99, "net_spin_moment_mu_B": 0, "new_bonds_angstrom": {"In5–O107": 2.12, "In13–O174": 2.23, "In16–O184": 2.35, "In24–O197": 2.46, "In29–O91": 2.32, "In34–O64": 2.49, "In51–O61": 2.31, "O61–Cu251": 1.87, "O61–H252": 0.98, "O87–Cu251": 1.89, "O111–O220": 1.41, "O111–Cu251": 1.87, "O130–Cu251": 1.77}, "broken_bonds_angstrom": {"In5–O239": 3.91, "In7–O61": 3.18, "In13–O90": 2.95, "In15–O111": 4.47, "In18–O91": 3.02, "In23–O111": 4.31, "In24–O61": 3.76, "In29–O130": 2.91, "In34–O86": 2.78, "In51–O111": 3.36, "O129–Hf131": 3.08, "Hf166–O197": 3.03, "Hf169–O183": 3.28}}, {"eV_higher": 1.06, "net_spin_moment_mu_B": 0, "new_bonds_angstrom": {"In13–O174": 2.41, "In16–O184": 2.42, "O61–Cu251": 1.79, "O87–Cu251": 2.32, "O107–O197": 1.51, "O111–Cu251": 1.82, "O130–Cu251": 1.84, "Hf138–O227": 2.55, "O220–H252": 0.98}, "broken_bonds_angstrom": {"In7–O61": 3.32, "In23–O111": 2.88, "O113–Hf142": 3.05, "O129–Hf131": 3.25, "Hf169–O183": 3.4}}, {"eV_higher": 1.19, "net_spin_moment_mu_B": 2, "new_bonds_angstrom": {"In2–O216": 2.4, "In5–O104": 2.33, "In13–O174": 2.31, "In16–O184": 2.24, "In23–O78": 2.37, "In38–O126": 2.23, "O61–O111": 1.32, "O107–Cu251": 1.88, "O111–Cu251": 2.03, "O130–Cu251": 1.93, "Hf138–O227": 2.4, "Hf139–O250": 2.71, "O220–Cu251": 1.92, "O220–H252": 1.0}, "broken_bonds_angstrom": {"In2–O79": 2.75, "In5–O61": 3.38, "In8–O96": 2.73, "In15–O111": 3.44, "In21–O220": 2.63, "In23–O111": 4.25, "In42–O81": 2.77, "Hf138–O184": 3.06}}, {"eV_higher": 1.24, "net_spin_moment_mu_B": 0, "new_bonds_angstrom": {"In2–O216": 2.37, "In13–O174": 2.31, "In16–O184": 2.25, "In23–O78": 2.46, "O61–O111": 1.42, "O87–Cu251": 1.92, "O107–Cu251": 2.21, "O111–Cu251": 1.81, "O130–Cu251": 1.81, "Hf138–O227": 2.43, "Hf139–O250": 2.61, "O220–Cu251": 2.02, "O220–H252": 0.98}, "broken_bonds_angstrom": {"In2–O79": 2.76, "In15–O111": 3.31, "In21–O220": 2.52, "In23–O111": 4.19, "O113–Hf142": 2.97, "O129–Hf131": 3.03, "Hf138–O184": 2.97}}, {"eV_higher": 1.38, "net_spin_moment_mu_B": 0, "new_bonds_angstrom": {"In2–O216": 2.33, "In5–O104": 2.3, "In13–O174": 2.45, "In38–O126": 2.23, "O61–O107": 1.46, "O61–Cu251": 1.81, "O87–Cu251": 1.95, "O111–Cu251": 1.81, "O130–Cu251": 2.28, "Hf138–O215": 2.65, "O220–Cu251": 1.9, "O220–H252": 0.98}, "broken_bonds_angstrom": {"In2–O79": 2.88, "In5–O61": 3.73, "In7–O61": 4.34, "In17–O126": 2.83, "In21–O220": 3.87, "In32–O83": 2.67, "In33–O184": 2.91}}]}, "charge +2": {"HSE06": [{"eV_higher": 1.28, "net_spin_moment_mu_B": 1, "new_bonds_angstrom": {"In13–O174": 2.2, "O61–Cu251": 1.84, "O87–Cu251": 2.05, "O107–Cu251": 1.86, "O111–Cu251": 1.82, "O130–Cu251": 1.92, "O220–H252": 0.98}, "broken_bonds_angstrom": {"In7–O61": 2.7, "In13–O90": 2.84, "In23–O111": 2.85, "O113–Hf142": 2.99, "O129–Hf131": 3.16, "Hf169–O183": 3.0}}], "r²SCAN": [{"eV_higher": 0.15, "net_spin_moment_mu_B": 1, "new_bonds_angstrom": {"In2–O216": 2.31, "In5–O107": 2.12, "In7–O202": 2.24, "In8–O64": 2.25, "In16–O184": 2.26, "In17–O57": 2.43, "In23–O78": 2.37, "In24–O60": 2.38, "In38–O225": 2.35, "In46–O88": 2.31, "In48–O122": 2.38, "In49–O127": 2.29, "In51–O61": 2.17, "O61–Cu251": 1.99, "O87–Cu251": 1.96, "O107–H252": 0.98, "O111–O220": 1.48, "O111–Cu251": 1.88, "O130–Cu251": 1.95, "Hf138–O227": 2.4}, "broken_bonds_angstrom": {"In2–O79": 3.15, "In5–O239": 4.3, "In7–O88": 3.34, "In8–O96": 3.54, "In15–O111": 4.32, "In23–O111": 4.46, "In23–O127": 2.88, "In24–O61": 3.7, "In39–O109": 2.76, "In42–O81": 2.75, "In46–O225": 3.63, "In51–O111": 3.33, "O107–Hf139": 3.3, "O129–Hf131": 3.05, "Hf138–O184": 3.05, "Hf166–O197": 3.16, "Hf169–O183": 3.3}}, {"eV_higher": 0.31, "net_spin_moment_mu_B": 1, "new_bonds_angstrom": {"In2–O216": 2.42, "In13–O174": 2.36, "In16–O184": 2.27, "O61–O111": 1.47, "O87–Cu251": 2.13, "O107–Cu251": 2.15, "O111–Cu251": 1.88, "O130–Cu251": 1.87, "Hf138–O227": 2.46, "O220–Cu251": 2.22, "O220–H252": 0.98}, "broken_bonds_angstrom": {"In8–O96": 2.62, "In15–O111": 3.04, "In23–O111": 4.05, "Hf138–O184": 2.95}}, {"eV_higher": 0.44, "net_spin_moment_mu_B": 1, "new_bonds_angstrom": {"In16–O184": 2.3, "O61–O111": 1.48, "O61–Cu251": 2.11, "O107–Cu251": 1.87, "O111–Cu251": 1.94, "O130–Cu251": 1.96, "Hf138–O227": 2.48, "O220–H252": 0.98}, "broken_bonds_angstrom": {"In23–O111": 3.7, "In24–O61": 2.87, "Hf138–O184": 2.9}}]}, "charge +1": {"r²SCAN": [{"eV_higher": 0.29, "net_spin_moment_mu_B": 0, "new_bonds_angstrom": {"In5–O107": 2.27, "In7–O239": 2.15, "In11–O96": 2.17, "In13–O174": 2.23, "In15–O61": 2.47, "In18–O239": 2.31, "In24–O197": 2.13, "In29–O91": 2.14, "In29–O116": 2.42, "In33–O80": 2.39, "In44–O111": 2.15, "In51–O61": 2.25, "O61–Cu251": 1.82, "O87–H252": 1.0, "O107–Cu251": 1.85, "O111–Cu251": 1.91, "O130–Cu251": 1.8, "Hf139–O220": 2.11}, "broken_bonds_angstrom": {"In7–O61": 2.89, "In8–O239": 2.89, "In13–O90": 3.09, "In15–O96": 4.02, "In18–O91": 3.39, "In23–O96": 3.31, "In24–O61": 3.96, "In29–O87": 2.51, "In29–O130": 3.37, "In37–O80": 2.66, "In44–O239": 3.58, "In51–O111": 3.4, "O129–Hf131": 3.22, "Hf139–O224": 3.4, "Hf166–O197": 3.49, "Hf169–O183": 3.66}}, {"eV_higher": 0.37, "net_spin_moment_mu_B": 0, "new_bonds_angstrom": {"In13–O174": 2.29, "In16–O184": 2.29, "In23–O78": 2.35, "In44–O111": 2.22, "In51–O61": 2.29, "O61–Cu251": 1.86, "O107–Cu251": 1.85, "O111–Cu251": 1.85, "O130–Cu251": 1.87, "Hf138–O227": 2.46, "O220–H252": 0.98}, "broken_bonds_angstrom": {"In7–O61": 2.63, "In13–O90": 2.7, "In20–O117": 2.71, "In23–O96": 2.67, "In23–O111": 3.0, "In24–O61": 2.99, "In42–O81": 2.78, "In44–O239": 3.55, "In51–O83": 3.0, "O129–Hf131": 3.03, "Hf138–O184": 2.87, "Hf169–O183": 2.99}}, {"eV_higher": 0.41, "net_spin_moment_mu_B": 0, "new_bonds_angstrom": {"In7–O239": 2.45, "In16–O184": 2.26, "In23–O78": 2.32, "In44–O111": 2.23, "In51–O61": 2.33, "O61–Cu251": 1.85, "O107–Cu251": 1.86, "O111–Cu251": 1.85, "O130–Cu251": 1.87, "Hf138–O227": 2.45, "O220–H252": 0.98}, "broken_bonds_angstrom": {"In7–O61": 2.65, "In15–O111": 3.15, "In20–O117": 2.7, "In23–O96": 2.67, "In23–O111": 3.2, "In24–O61": 2.93, "In42–O81": 2.79, "In44–O239": 3.67, "In51–O83": 3.03, "Hf138–O184": 2.94}}, {"eV_higher": 0.49, "net_spin_moment_mu_B": 0, "new_bonds_angstrom": {"In13–O174": 2.36, "O61–Cu251": 1.86, "O87–Cu251": 2.34, "O107–Cu251": 1.87, "O111–Cu251": 1.83, "O130–Cu251": 1.94, "Hf139–O250": 2.69, "O220–H252": 0.97}, "broken_bonds_angstrom": {"In7–O61": 2.62, "In23–O111": 2.83, "O113–Hf142": 2.84, "O129–Hf131": 3.1, "Hf169–O183": 2.94}}, {"eV_higher": 0.64, "net_spin_moment_mu_B": 0, "new_bonds_angstrom": {"In5–O107": 2.5, "In7–O239": 2.35, "In13–O174": 2.25, "In17–O220": 2.4, "In24–O197": 2.27, "In29–O91": 2.18, "In44–O111": 2.17, "In51–O61": 2.25, "O61–Cu251": 1.82, "O107–Cu251": 1.82, "O111–Cu251": 1.83, "O130–Hf139": 2.28, "O130–Cu251": 1.84, "Hf139–O220": 2.24, "O237–H252": 0.98}, "broken_bonds_angstrom": {"In13–O90": 2.94, "In18–O91": 3.05, "In24–O61": 3.53, "In29–O130": 3.62, "In44–O239": 3.87, "O129–Hf131": 3.22, "Hf139–O224": 3.51, "Hf166–O197": 3.47, "Hf169–O183": 3.66}}, {"eV_higher": 0.72, "net_spin_moment_mu_B": 2, "new_bonds_angstrom": {"In13–O174": 2.3, "O61–Cu251": 2.05, "O87–Cu251": 1.96, "O107–Cu251": 1.95, "O111–Cu251": 1.9, "O130–Cu251": 2.02, "Hf139–O250": 2.66, "O220–H252": 0.98}, "broken_bonds_angstrom": {"In13–O90": 2.58, "O113–Hf142": 2.97, "O129–Hf131": 3.08, "Hf169–O183": 2.89}}, {"eV_higher": 1.19, "net_spin_moment_mu_B": 0, "new_bonds_angstrom": {"In5–O107": 2.23, "In7–O239": 2.26, "In13–O174": 2.23, "In16–O184": 2.48, "In17–O220": 2.29, "In24–O197": 2.2, "In29–O91": 2.18, "In44–O111": 2.1, "In51–O61": 2.29, "O61–Cu251": 1.84, "O61–H252": 1.0, "O107–Cu251": 1.83, "O111–Cu251": 1.81, "O130–Hf139": 2.32, "O130–Cu251": 1.8, "Hf139–O220": 2.24}, "broken_bonds_angstrom": {"In5–O239": 2.67, "In7–O61": 2.83, "In13–O90": 3.03, "In18–O91": 3.13, "In24–O61": 3.78, "In29–O130": 3.63, "In34–O86": 2.79, "In44–O239": 3.65, "In51–O111": 2.88, "O118–Hf154": 2.85, "O129–Hf131": 3.24, "Hf139–O224": 3.53, "Hf166–O197": 3.5, "Hf169–O183": 3.7}}, {"eV_higher": 2.5, "net_spin_moment_mu_B": 0, "new_bonds_angstrom": {"In13–O174": 2.38, "In16–O184": 2.3, "O61–O111": 1.49, "O107–Cu251": 2.23, "O111–Cu251": 1.88, "O130–Cu251": 1.91, "Hf138–O227": 2.48, "O220–Cu251": 2.37, "O220–H252": 0.98}, "broken_bonds_angstrom": {"In15–O111": 2.87, "In23–O111": 3.98, "Hf138–O184": 2.9}}]}, "charge 0": {"HSE06": [{"eV_higher": 0.27, "net_spin_moment_mu_B": 1, "new_bonds_angstrom": {"In29–O91": 2.31, "In44–O111": 2.21, "In51–O61": 2.29, "O61–Cu251": 1.95, "O87–Cu251": 2.3, "O107–Cu251": 1.87, "O111–Cu251": 1.94, "O130–Hf139": 2.1, "O130–Cu251": 2.06, "Hf138–O227": 2.65, "Hf139–O220": 2.2, "Hf169–O218": 2.82, "O197–H252": 0.98}, "broken_bonds_angstrom": {"In24–O61": 3.26, "In29–O130": 3.29, "In44–O239": 3.64, "In51–O83": 2.91, "O129–Hf131": 3.09, "Hf139–O224": 3.81, "Hf139–O243": 3.43, "Hf166–O197": 3.61, "Hf169–O183": 3.54}}], "r²SCAN": [{"eV_higher": 0.17, "net_spin_moment_mu_B": 1, "new_bonds_angstrom": {"In17–O220": 2.48, "In29–O91": 2.29, "In44–O111": 2.2, "In51–O61": 2.3, "O61–Cu251": 1.94, "O87–Cu251": 2.33, "O107–Cu251": 1.86, "O111–Cu251": 1.93, "O130–Hf139": 2.1, "O130–Cu251": 2.05, "Hf138–O227": 2.61, "Hf139–O220": 2.24, "Hf169–O218": 2.79, "O197–H252": 0.99}, "broken_bonds_angstrom": {"In18–O91": 2.64, "In24–O61": 3.29, "In29–O130": 3.39, "In44–O239": 3.72, "In51–O83": 2.86, "O129–Hf131": 3.06, "Hf139–O224": 3.79, "Hf139–O243": 3.39, "Hf166–O197": 3.6, "Hf169–O183": 3.55}}, {"eV_higher": 0.24, "net_spin_moment_mu_B": 1, "new_bonds_angstrom": {"In2–O216": 2.42, "In5–O107": 2.19, "In7–O239": 2.15, "In11–O96": 2.15, "In13–O174": 2.25, "In15–O61": 2.38, "In17–O220": 2.41, "In18–O239": 2.36, "In24–O197": 2.17, "In29–O91": 2.12, "In29–O116": 2.35, "In33–O80": 2.37, "In44–O111": 2.1, "In51–O61": 2.21, "O61–Cu251": 1.9, "O87–H252": 1.0, "O107–Cu251": 1.91, "O111–Cu251": 1.99, "O130–Hf139": 2.18, "O130–Cu251": 1.92, "Hf139–O220": 2.15, "Hf169–O218": 2.78}, "broken_bonds_angstrom": {"In2–O79": 2.79, "In8–O239": 2.77, "In13–O90": 3.05, "In15–O96": 4.03, "In18–O91": 3.32, "In23–O96": 3.32, "In24–O61": 4.04, "In29–O87": 2.64, "In29–O130": 3.75, "In37–O80": 2.71, "In44–O239": 3.67, "In51–O111": 3.4, "O129–Hf131": 3.2, "Hf139–O224": 4.01, "Hf139–O243": 3.41, "Hf166–O197": 3.53, "Hf169–O183": 3.7}}, {"eV_higher": 0.48, "net_spin_moment_mu_B": 1, "new_bonds_angstrom": {"In7–O239": 2.46, "In44–O111": 2.2, "In51–O61": 2.3, "O61–Cu251": 2.0, "O107–Cu251": 1.97, "O111–Cu251": 2.04, "O130–Cu251": 1.98, "O220–H252": 0.98}, "broken_bonds_angstrom": {"In24–O61": 3.05, "In44–O239": 3.6, "In51–O83": 3.01}}, {"eV_higher": 0.51, "net_spin_moment_mu_B": 1, "new_bonds_angstrom": {"In7–O239": 2.49, "In16–O184": 2.3, "In23–O78": 2.5, "In44–O111": 2.19, "In51–O61": 2.31, "O61–Cu251": 2.02, "O87–Cu251": 2.38, "O107–Cu251": 1.95, "O111–Cu251": 1.96, "O130–Cu251": 2.01, "Hf138–O227": 2.5, "O220–H252": 0.98}, "broken_bonds_angstrom": {"In15–O111": 3.12, "In23–O111": 3.0, "In24–O61": 2.98, "In42–O81": 2.76, "In44–O239": 3.68, "In51–O83": 3.08, "Hf138–O184": 2.86}}, {"eV_higher": 0.61, "net_spin_moment_mu_B": 1, "new_bonds_angstrom": {"In13–O174": 2.28, "O61–Cu251": 2.09, "O87–Cu251": 2.34, "O107–Cu251": 1.97, "O111–Cu251": 1.93, "O130–Cu251": 2.07, "Hf139–O250": 2.65, "O220–H252": 0.98}, "broken_bonds_angstrom": {"In13–O90": 2.59, "O113–Hf142": 2.87, "O129–Hf131": 3.07, "Hf169–O183": 2.88}}, {"eV_higher": 0.88, "net_spin_moment_mu_B": 1, "new_bonds_angstrom": {"In7–O239": 2.43, "In13–O174": 2.26, "In17–O220": 2.26, "In24–O197": 2.31, "In29–O91": 2.2, "In33–O80": 2.45, "In44–O87": 2.43, "In44–O111": 2.17, "In51–O61": 2.25, "O61–Cu251": 1.92, "O107–Cu251": 1.94, "O107–H252": 1.02, "O111–Cu251": 1.93, "O130–Hf139": 2.22, "O130–Cu251": 1.93, "Hf139–O220": 2.28}, "broken_bonds_angstrom": {"In13–O90": 2.93, "In18–O91": 2.92, "In24–O61": 3.47, "In29–O130": 3.69, "In44–O239": 3.91, "In51–O83": 2.78, "O129–Hf131": 3.24, "Hf139–O224": 3.51, "Hf166–O197": 3.48, "Hf169–O183": 3.7}}, {"eV_higher": 1.2, "net_spin_moment_mu_B": 1, "new_bonds_angstrom": {"In5–O107": 2.18, "In7–O239": 2.23, "In13–O174": 2.26, "In17–O220": 2.27, "In24–O197": 2.26, "In29–O91": 2.19, "In33–O80": 2.46, "In44–O111": 2.16, "In51–O61": 2.3, "O61–Cu251": 1.94, "O61–H252": 0.99, "O107–Cu251": 1.9, "O111–Cu251": 1.92, "O130–Hf139": 2.25, "O130–Cu251": 1.89, "Hf139–O220": 2.26}, "broken_bonds_angstrom": {"In5–O239": 2.84, "In13–O90": 2.95, "In15–O111": 2.74, "In18–O91": 3.07, "In24–O61": 3.66, "In29–O130": 3.61, "In44–O239": 3.85, "O129–Hf131": 3.24, "Hf139–O224": 3.61, "Hf166–O197": 3.48, "Hf169–O183": 3.68}}]}}, "charges_tried_and_not_held_with_the_passivant": {"HSE06": {"+5": "the charge or a change of bonds went elsewhere in the stack"}}, "run_times": ["r²SCAN relaxation in our DFT code, 58 runs (250 to 251 atoms): 114 to 3,494 s each on 16 vCPUs (AMD EPYC, Intel Xeon).", "search of the defect's forms with the learned potential PET-MAD, 6 runs (250 to 251 atoms): 151 to 703 s each on 16 vCPUs (AMD EPYC, Intel Xeon).", "r²SCAN single point with a search for lower states in our DFT code, 3 runs (250 to 251 atoms): 163 to 321 s each on 32 vCPUs (AMD EPYC).", "r²SCAN rough single points on the proposed forms in our DFT code, 20 runs (250 to 251 atoms): 149 to 658 s each on 16 vCPUs (AMD EPYC, AMD EPYC 9755, Intel Xeon, Intel Xeon 6975P-C).", "r²SCAN relaxation in our DFT code, 116 runs (250 to 251 atoms): 15 to 56 s each on one H100.", "relaxations with a learned potential, and not DFT, 23 runs (250 to 251 atoms): 9 to 26 s each on one shared H100.", "r²SCAN single point with a search for lower states in our DFT code, 19 runs (250 to 251 atoms): 18 to 78 s each on one H100.", "HSE06 relaxation in our DFT code, 4 runs (250 to 251 atoms): 23 to 82 s each on one H200.", "HSE06 single point with a search for lower states in our DFT code, 3 runs (250 to 251 atoms): 55 to 67 s each on one H200.", "HSE06 relaxation in our DFT code, 19 runs (250 to 251 atoms): 24 to 114 s each on one H100.", "HSE06 single point with a search for lower states in our DFT code, 11 runs (250 to 251 atoms): 65 to 112 s each on one H100.", "HISS single point with a search for lower states in our DFT code, 11 runs (250 to 251 atoms): 75 to 240 s each on one H100.", "HISS single point with a search for lower states in our DFT code (250 atoms): 83 s on one H200.", "TASK single point with a search for lower states in our DFT code, 11 runs (250 to 251 atoms): 18 to 30 s each on one H100.", "TASK single point with a search for lower states in our DFT code (250 atoms): 154 s on 32 vCPUs (AMD EPYC).", "r²SCAN displacements of hydrogen in our DFT code (251 atoms): 726 s on 16 vCPUs (AMD EPYC)."]}